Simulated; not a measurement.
{"formula": "CaYSi2", "space_group": "Cmcm", "property": "magnetic ground state among collinear orders", "method": {"name": "r²SCAN", "program": "dft", "known_error": "On metals with no moment on V to Ni or in an f shell in our tests, it told rightly whether a magnet has a net moment or is an antiferromagnet in 4 of 7, gave moments to 7 of 18 that have no magnetic order, and made weak magnets' moments several times too large. Its competing phases and elements may have used any of our builds. Put on one zero, their energies agreed within 0.13 meV per atom in nine of ten, but about one magnetic run in fifty ended in another state."}, "notes": ["The moments are spins alone, and a site's is that within a sphere whose radius is about 0.4 of its atom's shortest bond."], "caution": "Some of these results are doubtful; see the notes after them.", "structure": {"cell": {"a": 4.301, "b": 13.447, "c": 6.381}, "sites": [["Ca", "4c", 0, 0.2256, 0.25], ["Y", "4c", 0, 0.9515, 0.25], ["Si", "8f", 0, 0.4128, 0.5617]], "relaxed_in": "r²SCAN", "starting_structure": "a calculated one from the Alexandria database"}, "values": {"magnetic_order": "antiferromagnetic", "kind_of_order_is_decided_in_this_method": true, "net_moment_μB_per_formula_unit": 0.0, "site_moments_μB": {"Ca": [0.08, -0.08], "Y": [0.08, -0.08]}, "list_of_orders": [{"order": "the ground state's order", "energy_meV_per_magnetic_atom": -22}, {"order": "parallel spins", "energy_meV_per_magnetic_atom": 0}, {"order": "no moments", "energy_meV_per_magnetic_atom": 7.8}]}, "ground_state": {"method": "r²SCAN", "program": "dft", "energy_above_hull_meV_per_atom": 35}, "notes_on_the_results": {"notes": ["By their coarse meshes of k-points, the list's energies can be several meV off.", "Spins are opposed in all of the Y–Y pairs at 3.45 Å and in none at 4.30 Å. The spins form alternating (011) layers, 2.9 Å apart. Only some starts reach its moments, and DFT often gives such a metal moments that the real one lacks, so this one's may not be real.", "This is the lowest state found from seven collinear starts. The list's distances and energies, per Y, are from rougher runs with fewer k-points, on the structure relaxed from parallel spins. With the two compared states relaxed and with the full k-points, this state lies 25 meV per Y below parallel spins. Most of the moment lies outside the spheres of the atoms that count as magnetic, so these energies aren't couplings between those atoms' spins. The list leaves out further states, from −10.9 up."]}}